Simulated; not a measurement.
{"layers_of": "C6H6", "formula": "C6H6", "series": "Only the coverage changes.", "abbreviations": {"C6H6": "benzene, C6H6"}, "face": "Mo₅Si₃(110)", "about": "Part of a network of reactions for the thermal atomic layer deposition of Mo5Si3 on itself. The slab was cut from the crystal at rev-vdW-DF2's lattice (a = 9.661, c = 4.905 Å), and is 6.8 Å thick, with its lowest 39% of atoms held and Si outermost. In rev-vdW-DF2 it had the lowest surface energy of 18 endings of 3 low-index faces that aren't polar, each in its smallest cell, at chemical potentials midway between those of the film's equilibria with its two neighbouring solids. In rev-vdW-DF2's tests of this slab with Cl, CO and an adatom, a finer k-mesh than the energies' moved an energy of adsorption by up to 0.01 eV (0.7%), a wider cell (where the site was the same) by 0.010 eV (0.5%), and more held layers by 0.11 eV (5.8%), where the percentages are of those energies' mean size.", "method": "Plane-wave PAW DFT in our DFT code. rev-vdW-DF2 made the structures and vibrations, from starts that learned potentials proposed, and r²SCAN+rVV10, optB88-vdW and RPBE are single points on those structures. optB88-vdW is close kin to rev-vdW-DF2, so their agreement shows little. RPBE has no dispersion, so it binds large fragments too weakly, to the slab and to each other. A star marks what is adsorbed. Energies are electronic, with no zero-point energy unless they say so. PET-MAD ran with D3 dispersion. The slab is Mo30Si24, with its lowest 21 atoms held, in a cell of 1.01 nm² by 27.5 Å, with a dipole correction. Its k-mesh is 2×2 shifted for structures and 3×3 for energies, which are extrapolated from a Gaussian smearing of 0.2 eV. Each energy had a search for lower electronic states. rev-vdW-DF2's also tested for a magnet, and the other methods have spin only where it found one. Each layer is the lowest that was found with every copy whole and touching the slab, and with no atom of the slab over about 1.8 Å from its site. It has to repeat with the cell, so an order that doesn't fit is missed. Copies may not come within bonding distance, of about 1.25 single bonds, except by metal, Si or B atoms, or as bare P. Nothing here tests a layer against breaking up, or against a compound of the film. The cell holds only a few copies, and some counts can't pack evenly in it. So where the binding jumps, and by how much, depends on the cell as well as on the ligand. ", "known_errors": ["Against 9 binding energies of H, O and small molecules on Ru, Rh and Ir, derived from measurements, the mean absolute error was 0.33 eV (29% of the mean size) in rev-vdW-DF2, 0.49 (43%) in r²SCAN+rVV10, 0.33 (29%) in optB88-vdW and 0.29 (25%) in RPBE. In rev-vdW-DF2, all of them were too strong. RPBE's error is mostly that of NH₃ and two alkanes, which it binds too weakly or not at all. In rev-vdW-DF2, 7 differences between them of over 0.2 eV (0.61 on average) were 25% off, and 100% had the right sign. So rev-vdW-DF2 missed our pass mark (0.2 eV and 25%, with differences under 50% off and 85% right in sign). Trends between faces are barely tested. No measured case had a halogen, a precursor or a large ligand, or was on Mo or a compound.", "Against the 7 densest layers seen in vacuum on Ru and Rh, the mean absolute error was 0.10 of a layer (17% of the mean size) in rev-vdW-DF2, 0.14 (23%) in r²SCAN+rVV10, 0.10 (17%) in optB88-vdW and 0.08 (14%) in RPBE. Ours end where one more molecule binds by under 30 kT, partly at assumed temperatures, and Cl's and Br's were 56% and 31% too dense in rev-vdW-DF2, though slow sticking may limit the measured ones. Against 2 measured falls of binding with coverage on Ru, the mean absolute error was 0.18 eV (41% of the mean size) in rev-vdW-DF2, 0.15 (34%) in r²SCAN+rVV10, 0.18 (40%) in optB88-vdW and 0.07 (16%) in RPBE. So rev-vdW-DF2 met our pass mark (20% in the layers, and 0.2 eV and 50% in the falls). No measured case was of a large ligand, or on Mo or a compound.", "For 42 random fragments and faces, a search twice as long from another seed differed by 0.010 eV a copy on average over 216 counts (4% of their mean change with coverage), and 0.24 at worst, where no atom of the slab had moved by over 0.8 Å. Where one had, it was 0.037 eV a copy on average over 69 counts (11% of their mean change with coverage), and 0.23 at worst.", "In 54 random cases with no spin in the narrower cells, VASP's r²SCAN+rVV10 gave the changes in a copy's mean energy with coverage within 0.011 eV of this program's on average (2.4% of their mean size), and 0.05 eV at worst."], "search": "At each count the learned potential PET-MAD began 80 to 96 relaxations, of ordered and random arrangements and of changes to the lowest. Another learned potential also ranked the lowest, with short anneals. DFT relaxed up to 5 of each count, and a lower one may exist.", "reaction": "C6H6(g) → C6H6*", "how_to_read": "A further copy's energy is the mean for those added since the row before. Structures have z from the clean slab's highest atom, and leave out H. Distances between copies leave out H.", "clean_face_in_rev-vdW-DF2": {"sides_Å": [[10.04, 0.0], [-0.74, 10.01]], "repeats_of_its_smallest_cell": 3, "work_function_eV": 4.92, "highest_atoms_Å": "Mo 1.76 9.10 -2.03; Mo 5.35 5.76 -2.03; Mo 8.95 2.43 -2.03; Mo 5.74 2.58 -2.03; Mo 8.59 9.25 -2.03; Mo 2.15 5.92 -2.03; Si 4.12 0.83 -0.90; Si 6.97 7.51 -0.90; Si 0.53 4.17 -0.90; Mo 3.24 3.49 -1.02; Mo 6.84 0.16 -1.02; Mo -0.35 6.83 -1.02; Mo 1.40 1.51 -1.02; Mo 4.26 8.19 -1.02; Mo 7.85 4.85 -1.02; Si 0.16 9.18 0.00; Si 3.75 5.84 0.00; Si 7.34 2.50 0.00; Si 1.95 7.51 0.00; Si 5.55 4.17 0.00; Si 9.14 0.83 0.00"}, "layers": [{"copies": 1, "per_nm²": 1.0, "each_further_copy_eV": {"rev-vdW-DF2": -0.5, "r²SCAN+rVV10": -0.54, "optB88-vdW": -0.6, "RPBE": 0.25, "range": "0.85 eV, 180% of their mean size (0.10 eV without RPBE)", "signs": "differ, but only by RPBE's"}, "in_rev-vdW-DF2": {"copies_by_their_bonds": {"no bond to the slab": 1}, "mean_bader_charge_e": 0.01, "work_function_eV": 4.55, "largest_move_of_a_slab_atom_Å": 0.02, "structure_Å": "C 4.13 4.97 3.43; C 2.77 5.00 3.13; C 2.12 3.84 2.70; C 2.84 2.65 2.56; C 4.20 2.62 2.86; C 4.85 3.78 3.29"}}, {"copies": 2, "per_nm²": 2.0, "each_further_copy_eV": {"rev-vdW-DF2": -0.53, "r²SCAN+rVV10": -0.62, "optB88-vdW": -0.45, "RPBE": 0.86, "range": "1.48 eV, 241% of their mean size (0.17 eV without RPBE)", "signs": "differ, but only by RPBE's"}, "mean_of_all_copies_eV": {"rev-vdW-DF2": -0.52, "r²SCAN+rVV10": -0.58, "optB88-vdW": -0.52, "RPBE": 0.55}, "in_rev-vdW-DF2": {"copies_by_their_bonds": {"no bond to the slab": 1, "C to 1 Mo; C to 1 Si (×2); C to 2 Mo": 1}, "bonds_to_the_slab_Å": {"C–Mo": "2.37 to 2.69", "C–Si": "1.94 to 1.95"}, "to_the_nearest_other_copy_Å": "3.51", "mean_bader_charge_e": -0.72, "work_function_eV": 4.21, "largest_move_of_a_slab_atom_Å": 0.13, "structure_Å": "C 1.90 4.77 4.20; C 0.55 4.94 4.50; C -0.40 4.06 3.96; C 0.01 3.02 3.12; C 1.36 2.86 2.82; C 2.31 3.74 3.35; C 1.09 7.38 1.74; C 0.20 8.63 1.87; C -1.19 8.36 2.33; C -1.84 7.24 1.93; C -1.12 6.19 1.20; C 0.31 6.21 1.23"}}, {"copies": 3, "per_nm²": 3.0, "each_further_copy_eV": {"rev-vdW-DF2": -0.56, "r²SCAN+rVV10": -0.6, "optB88-vdW": -0.73, "RPBE": 0.34, "range": "1.07 eV, 192% of their mean size (0.17 eV without RPBE)", "signs": "differ, but only by RPBE's"}, "mean_of_all_copies_eV": {"rev-vdW-DF2": -0.53, "r²SCAN+rVV10": -0.59, "optB88-vdW": -0.59, "RPBE": 0.48}, "in_rev-vdW-DF2": {"copies_by_their_bonds": {"no bond to the slab": 2, "C to 1 Mo; C to 1 Si (×2); C to 2 Mo": 1}, "bonds_to_the_slab_Å": {"C–Mo": "2.37 to 2.68", "C–Si": "1.95"}, "to_the_nearest_other_copy_Å": "3.51 to 3.65", "mean_bader_charge_e": -0.49, "work_function_eV": 4.22, "largest_move_of_a_slab_atom_Å": 0.13, "structure_Å": "C 6.01 1.64 3.48; C 6.82 0.72 4.13; C 6.53 -0.65 4.06; C 5.43 -1.09 3.33; C 4.61 -0.16 2.68; C 4.90 1.20 2.75; C 1.58 4.86 4.34; C 0.20 4.97 4.54; C -0.67 4.06 3.94; C -0.15 3.03 3.14; C 1.22 2.93 2.94; C 2.09 3.84 3.54; C 1.08 7.38 1.75; C 0.20 8.64 1.87; C -1.20 8.37 2.31; C -1.85 7.25 1.92; C -1.13 6.19 1.20; C 0.30 6.21 1.24"}}, {"copies": 4, "per_nm²": 4.0, "each_further_copy_eV": {"rev-vdW-DF2": -0.48, "r²SCAN+rVV10": -0.52, "optB88-vdW": -0.64, "RPBE": 0.19, "range": "0.83 eV, 181% of their mean size (0.16 eV without RPBE)", "signs": "differ, but only by RPBE's"}, "mean_of_all_copies_eV": {"rev-vdW-DF2": -0.52, "r²SCAN+rVV10": -0.57, "optB88-vdW": -0.6, "RPBE": 0.41}, "in_rev-vdW-DF2": {"copies_by_their_bonds": {"no bond to the slab": 3, "C to 1 Mo (×2); C to 1 Si (×2)": 1}, "bonds_to_the_slab_Å": {"C–Mo": "2.37 to 2.39", "C–Si": "1.94 to 1.95"}, "to_the_nearest_other_copy_Å": "3.37 to 3.57", "mean_bader_charge_e": -0.37, "work_function_eV": 4.1, "largest_move_of_a_slab_atom_Å": 0.13, "structure_Å": "C 1.61 4.81 4.40; C 0.22 4.96 4.49; C -0.61 4.09 3.78; C -0.06 3.08 2.99; C 1.33 2.94 2.90; C 2.16 3.80 3.61; C 5.39 0.96 3.16; C 6.69 1.25 3.59; C 6.93 1.60 4.92; C 5.86 1.66 5.82; C 4.57 1.36 5.40; C 4.33 1.01 4.06; C 11.14 7.38 1.75; C 10.26 8.64 1.88; C 8.87 8.37 2.35; C 8.22 7.25 1.95; C 8.92 6.20 1.21; C 10.35 6.21 1.24; C 6.41 6.93 5.70; C 5.68 7.83 4.92; C 4.95 7.37 3.82; C 4.95 6.00 3.52; C 5.68 5.10 4.30; C 6.41 5.57 5.39"}}], "denser_layers": "With 5 copies PET-MAD's relaxations left no such layer: a copy rose out of contact with the slab (32 starts). DFT didn't try that count. So the last row is where the search ended, and a real layer may saturate before or after it.", "whether_the_methods_agree_on_further_copies": {"margin_eV": 0.05, "on_each_member's_sign": {"agree": 0, "disagree": 4}, "on_each_pair's_order": {"agree": 0, "disagree": 4, "too_close_to_tell": 2}}, "run_times": ["a search for a fragment's layers with the learned potential PET-MAD (126 atoms): 2,945 s on 16 vCPUs (Intel Xeon).", "anneals by molecular dynamics, and relaxations with a learned potential, and not DFT, 4 runs (66 to 102 atoms): 102 to 124 s each on one shared H100.", "relaxations with a learned potential, and not DFT, 4 runs (66 to 102 atoms): 2 to 3 s each on one shared H100.", "rev-vdW-DF2 relaxation of a slab in our DFT code, 19 runs (54 to 102 atoms): 20 to 729 s each on 16 vCPUs (AMD EPYC, Intel Xeon).", "rev-vdW-DF2 single point on a slab in our DFT code, with a search for lower electronic states, 6 runs (54 to 102 atoms): 19 to 460 s each on 16 vCPUs (AMD EPYC, Intel Xeon).", "r²SCAN+rVV10 single point on a slab in our DFT code, with a search for lower electronic states, 5 runs (54 to 102 atoms): 93 to 227 s each on 16 vCPUs (AMD EPYC, Intel Xeon).", "optB88-vdW single point on a slab in our DFT code, with a search for lower electronic states, 5 runs (54 to 102 atoms): 34 to 134 s each on 16 vCPUs (AMD EPYC, Intel Xeon).", "RPBE single point on a slab in our DFT code, with a search for lower electronic states, 5 runs (54 to 102 atoms): 48 to 96 s each on 16 vCPUs (Intel Xeon)."]}